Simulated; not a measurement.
{"formula": "Ca3CoRhO6", "space_group": "C2/c", "property": "relaxed structure and formation energy", "method": {"name": "r²SCAN+U (U = 2.3 eV on Co)", "program": "dft", "known_error": "On oxides and halides with a U in our tests, it missed measured formation enthalpies by 0.03 eV per atom and volumes by 1% on average. Its competing phases and elements may have used any of our builds. Put on one zero, their energies agreed within 0.13 meV per atom in nine of ten, but about one magnetic run in fifty ended in another state."}, "notes": ["A learned potential took the relaxation's first steps, and DFT finished it. No distortion of lower symmetry was looked for, except any that an order of spins or orbitals brings, so the crystal may be unstable against one.", "The hull is built from a list of measured and predicted phases of these elements, in the same method. Most of those were relaxed by a learned potential and then loosely by DFT, which in a few left the potential's cell as it was.", "The energies of the metals with a U, and of O₂, F₂ and Cl₂, each have a shift that is fitted to measured formation enthalpies.", "A label such as Ca1 counts that element's sites, in the structure's order.", "The formation energy is relative to fcc Ca, Co's fitted energy, fcc Rh and O₂'s fitted energy.", "The relaxed crystal is itself among the listed phases, one from the Materials Project.", "Its gap is called direct or indirect in the zone of the magnetic cell, which is twice as large as the crystal's primitive cell and folds its bands.", "The calculation leaves out spin–orbit coupling, which is strong on Rh, and can change or remove the moments, and with them the order and any gap.", "r²SCAN+U can choose the wrong magnetic order, or give one to a crystal that really has none."], "caution": "Some of these results are doubtful; see the notes after them.", "structure": {"cell": {"a": 8.868, "b": 9.148, "c": 6.443, "beta": 92.6}, "sites": [["Ca", "4e", 0, 0.1182, 0.25], ["Ca", "8f", 0.1812, 0.4345, 0.3879], ["Co", "4e", 0, 0.7602, 0.25], ["Rh", "4c", 0.25, 0.25, 0], ["O", "8f", 0.0602, 0.3538, 0.0512], ["O", "8f", 0.1229, 0.0784, 0.9117], ["O", "8f", 0.222, 0.3139, 0.7037]], "relaxed_in": "r²SCAN+U (U = 2.3 eV on Co)", "before_relaxation": {"source": "a calculated one from the Materials Project", "space_group": "C2/c", "cell": {"a": 8.952, "b": 9.263, "c": 6.509, "beta": 92.49}, "sites": [["Ca", "4e", 0, 0.1159, 0.25], ["Ca", "8f", 0.181, 0.4332, 0.3873], ["Co", "4e", 0, 0.7566, 0.25], ["Rh", "4c", 0.25, 0.25, 0], ["O", "8f", 0.0587, 0.3545, 0.0492], ["O", "8f", 0.122, 0.0798, 0.9087], ["O", "8f", 0.2232, 0.3163, 0.7032]]}}, "values": {"formation_energy_eV_per_atom": -2.331, "energy_above_hull_meV_per_atom": 20, "band_gap_eV": 0.24, "gap_is_direct": false, "least_direct_gap_eV": 0.26, "density_g_per_cm3": 4.81, "volume_Å3_per_atom": 11.87, "magnetic_order": "antiferromagnetic", "kind_of_order_is_decided_in_this_method": true, "net_moment_μB_per_formula_unit": 0.0, "dimensions_of_bonding": 3, "is_polar": false, "nearest_neighbours_Å": {"Rh–O": 1.97, "Co–O": 2.09, "Ca–O": 2.31}, "neighbours": {"Ca1 and Ca2": "8 O at 2.31 to 2.66 Å", "Co": "6 O (2 at 2.09, 2 at 2.12 and 2 at 2.25 Å) [distorted CoO₆ trigonal prism]", "Rh": "6 O (2 at 1.97 and 4 at 2.00 Å) [RhO₆ octahedron, angles 85 to 95°]", "O1, O2 and O3": "1 Rh at 1.97 to 2.00 Å, 1 Co at 2.09 to 2.25 Å and 4 Ca at 2.31 to 2.66 Å"}, "shortest_distances_of_other_pairs_Å": {"Co–Rh": 2.68, "Ca–Rh": 3.03, "Ca–Co": 3.27, "Ca–Ca": 3.41}, "lowest_mixture_of_other_formulas": [{"formula": "CaO", "space_group": "Fm-3m", "share_of_atoms": 0.364, "formation_energy_eV_per_atom": -3.293, "structure_is_from": "the Materials Project"}, {"formula": "CaRh2O4", "space_group": "Pnma", "share_of_atoms": 0.318, "formation_energy_eV_per_atom": -1.747, "structure_is_from": "the Materials Project"}, {"formula": "CaCo2O4", "space_group": "Pmmn", "share_of_atoms": 0.318, "formation_energy_eV_per_atom": -1.879, "structure_is_from": "the Materials Project"}], "energy_above_that_mixture_meV_per_atom": 20}, "measured": ["Measured on Ca3CoRhO6 (R-3c): saturation moment per atom 0.3636 μB (in a saturating field, field-induced saturation magnetisation)."], "notes_on_the_results": {"notes": ["Through its 8 O, each Ca shares faces with 4 Ca and 2 Rh, edges with 4 Ca and 3 Co, and corners with 4 Ca, 2 Co and 2 Rh. Through its 6 O, Co shares faces with 2 Rh, edges with 9 Ca, and corners with 6 Ca. Through its 6 O, Rh shares faces with 6 Ca and 2 Co, and corners with 6 Ca.", "Another structure of this formula, one from the Materials Project in space group P-1, is level with the crystal, and has nearly the same volume.", "Occupations of the d shells' natural orbitals, out of 1 for each spin, with U = 2.3 eV on Co: Co, majority 1.00 × 5 and minority 0.99, 0.85, 0.17, 0.16, 0.07.", "The electrons with a U may settle in several states, and this is the lowest that a search found in this cell.", "The crystal has moments on Rh, which has no U, and in our tests on such compounds so narrow a gap in r²SCAN+U was typically a seventh of HSE06's."]}, "run_times": {"relaxation_and_ground_state": ["The learned potential PET-OMat, first guess at the structure, which DFT may not use (22 atoms): 13 s on 4 vCPUs (AMD EPYC).", "r²SCAN+U single point, 4 runs (22 atoms): from 19 s (96 k-points, light settings) to 30 s (36 k-points, spin-polarised) on 4 vCPUs (AMD EPYC), summing to 1.7 min.", "r²SCAN+U single point, 20 runs (spin-polarised): from 10 s (22 atoms, 96 k-points, light settings) to 81 s (44 atoms, 48 k-points, light settings) on 16 vCPUs, summing to 12 min.", "r²SCAN+U search for the lowest filling of the orbitals, 2 runs (spin-polarised, light settings): 39 s (44 atoms, 6 k-points) and 2.9 min (22 atoms, 12 k-points) on 4 vCPUs (AMD EPYC).", "r²SCAN+U relaxation, 4 runs (spin-polarised): from 43 s (22 atoms, 96 k-points, 8 steps) to 3.9 min (44 atoms, 40 k-points, 7 steps) on 16 vCPUs (AMD EPYC), summing to 10 min.", "r²SCAN+U single point, 7 runs (spin-polarised, light settings): from 20 s (22 atoms, 96 k-points) to 8.6 min (44 atoms, 48 k-points) on 16 vCPUs (AMD EPYC), summing to 23 min.", "r²SCAN+U single point (88 atoms, 32 k-points, spin-polarised, light settings): 13 min on 32 vCPUs (Intel Xeon).", "r²SCAN+U single point, with its SCF unconverged (88 atoms, 32 k-points, spin-polarised, light settings): 21 min on 16 vCPUs (AMD EPYC).", "r²SCAN+U single point with band energies, 2 runs (44 atoms, 72 k-points, spin-polarised): 63 s (bands at 21 k-points) and 1.9 min (bands at 108 k-points) on 16 vCPUs (AMD EPYC).", "Together these used 26 vCPU-hours."]}}